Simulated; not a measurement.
{"formula": "C18H9BBrF2N3", "space_group": "P-1", "property": "orbital make-up of the electronic states", "method": {"name": "r²SCAN+rVV10, with Löwdin's projections of the states", "program": "our DFT code", "known_error": "In our tests on 61 crystals, our DFT code and VASP agreed within 0.05 eV on a centre and 1 point on a share nine times in ten, but another choice of orbitals often changes a share by 10 to 60% of itself, and typically moves a centre by 0.1 eV, or by 0.3 for an early metal's d and 0.7 for a metal's p."}, "notes": ["Our DFT code projects the states on free atoms' orbitals, made orthogonal by Löwdin's method, and our own script averages over energy, so counts and shares are approximate.", "A shell's centre is the mean energy of the middle 80% of its filled states, over all its element's atoms, and its marks are the means around their 10% and 90% points. Its count includes its share of the bonds, so a formally empty shell has one too.", "What a shell has below the lowest energy that is counted, as in the 2s bands of N, O and F, is left out, so its count can be short.", "Energies are from the valence-band top, and states are counted down to −12 eV. A shell may have gaps between its marks, so its centre is a mean and needn't be a level. Weight in a distant band can pull a mark far out, and the centre too.", "The shares of the highest filled and the lowest empty state are means over any states that are degenerate with them. Those within 0.3 eV can differ, since a flatter band nearby can outweigh that state.", "The rest of the states lies in shells that aren't named, such as most elements' outer s, or in no orbital, as between the atoms.", "These states are calculated without spin–orbit coupling, which would split Br 4p."], "caution": "The crystal's structure or ground state is in some doubt; see the notes after the results.", "values": {"filled_shells": {"C 2p": {"electrons_per_atom": 2.6, "centre_eV": -5.4, "lower_mark_eV": -9.4, "upper_mark_eV": -1.8}, "H 1s": {"electrons_per_atom": 0.6, "centre_eV": -6.33, "lower_mark_eV": -9.6, "upper_mark_eV": -3.9}, "B 2p": {"electrons_per_atom": 1.0, "centre_eV": -7.38, "lower_mark_eV": -9.7, "upper_mark_eV": -4.9}, "N 2p": {"electrons_per_atom": 3.3, "centre_eV": -5.06, "lower_mark_eV": -9.2, "upper_mark_eV": -2.1}, "Br 4p": {"electrons_per_atom": 5.0, "centre_eV": -3.05, "lower_mark_eV": -6.1, "upper_mark_eV": -1.7}, "F 2p": {"electrons_per_atom": 5.5, "centre_eV": -5.36, "lower_mark_eV": -8.0, "upper_mark_eV": -3.8}}, "shares_within_0.3_eV_of_the_valence_band_top_percent": {"C 2p": 71, "N 2p": 21, "Br 4p": 6, "F 2p": 1, "the rest": 1}, "shares_within_0.3_eV_of_the_conduction_band_bottom_percent": {"C 2p": 85, "N 2p": 11, "Br 4p": 1, "the rest": 2}, "shares_of_the_highest_filled_state_percent": {"C 2p": 72, "N 2p": 18, "Br 4p": 8, "F 2p": 1, "the rest": 1}, "shares_of_the_lowest_empty_state_percent": {"C 2p": 86, "N 2p": 11, "Br 4p": 1, "the rest": 3}}, "structure": {"cell": {"a": 9.139, "b": 9.252, "c": 9.836, "alpha": 86.5, "beta": 72.33, "gamma": 63.81}, "sites": [["C", "2i", 0.0342, 0.1534, 0.4049], ["C", "2i", 0.0484, 0.6418, 0.893], ["C", "2i", 0.071, 0.5409, 0.7807], ["C", "2i", 0.0685, 0.1731, 0.9168], ["C", "2i", 0.0809, 0.4516, 0.2341], ["C", "2i", 0.1071, 0.9843, 0.7282], ["C", "2i", 0.1108, 0.2519, 0.0132], ["C", "2i", 0.1344, 0.028, 0.3003], ["C", "2i", 0.1436, 0.7885, 0.5547], ["C", "2i", 0.1748, 0.0558, 0.8032], ["C", "2i", 0.1809, 0.6532, 0.9274], ["C", "2i", 0.2136, 0.8566, 0.6212], ["C", "2i", 0.2389, 0.3469, 0.1423], ["C", "2i", 0.2447, 0.4486, 0.6981], ["C", "2i", 0.2584, 0.2442, 0.0312], ["C", "2i", 0.3486, 0.5576, 0.8492], ["C", "2i", 0.3533, 0.0024, 0.7625], ["C", "2i", 0.377, 0.4554, 0.7331], ["H", "2i", 0.075, 0.5272, 0.3175], ["H", "2i", 0.0945, 0.2038, 0.4538], ["H", "2i", 0.2251, 0.6906, 0.4713], ["H", "2i", 0.2728, 0.978, 0.2648], ["H", "2i", 0.351, 0.8132, 0.5928], ["H", "2i", 0.3538, 0.3416, 0.1568], ["H", "2i", 0.3858, 0.1642, 0.9641], ["H", "2i", 0.457, 0.5572, 0.8726], ["H", "2i", 0.508, 0.3803, 0.6698], ["B", "2i", 0.2, 0.8033, 0.1316], ["N", "2i", 0.0664, 0.9595, 0.2357], ["N", "2i", 0.1056, 0.7681, 0.0445], ["N", "2i", 0.5002, 0.9601, 0.7265], ["Br", "2i", 0.2968, 0.3193, 0.5317], ["F", "2i", 0.2601, 0.6772, 0.217], ["F", "2i", 0.3356, 0.829, 0.0446]], "relaxed_in": "r²SCAN+rVV10", "starting_structure": "a measured one from the Crystallography Open Database"}, "ground_state": {"method": "r²SCAN+rVV10", "program": "our DFT code", "energy_above_hull_meV_per_atom": 266, "magnetic_order": "none"}, "notes_on_the_results": {"notes": ["The remaining notes are on the crystal's structure and ground state.", "Its volume ends 5% smaller than in the measured structure from which it began. The calculation leaves out thermal and zero-point expansion.", "In our tests on crystals of molecules, so narrow a gap in r²SCAN+rVV10 was typically 25 to 40% narrower than HSE06's, which may itself be too narrow."]}, "run_times": {"this_property": ["Our DFT code, r²SCAN+rVV10 single point with density of states (68 atoms, 36 k-points, 294-point k-mesh for the density of states): 2.5 min on 16 vCPUs (AMD EPYC)."]}}